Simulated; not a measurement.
{"formula": "TiRh3", "space_group": "Pm-3m", "property": "relaxed structure and ground state", "method": {"name": "r²SCAN+D4", "program": "dft", "in_general": "The crystal is relaxed with density functional theory in a plane-wave PAW code, using r²SCAN+D4, with spin. That is r²SCAN, a meta-GGA functional, with the D4 correction for dispersion forces. DFT starts from a learned potential's guess (PET-MAD or PET-OMat) where that lies near the starting structure, and from the starting structure too where the guess goes far. A few collinear magnetic orders are tried wherever a moment survives, and the relaxation keeps the starting symmetry unless such an order lowers it. All this is at 0 K, for perfectly ordered crystals, without zero-point energy, spin–orbit coupling or a Hubbard U. D4 adds an attraction between pairs of atoms, whose strength goes by their elements, their numbers of neighbours and their estimated charges, and a term for triples. For many elements the pairs' strength can change abruptly with the number of neighbours, which put steps of up to 40 meV per atom in the energies of their measured crystals as we scaled the cells. Such steps turned up with Be, Na, Mg, K, Ca, Cr, Mn, Fe, Co, Ni, Rb, Sr, Tc, Ru, Pd, In, Sn, Cs, Ba, Eu, Re, Os, Tl and Pb, though seldom with some of them. Smaller ones, of up to about 7 meV per atom, also turned up with some of the other elements, most often Mo and W."}, "structure": {"cell": {"a": 3.81}, "sites": [["Ti", "1a", 0, 0, 0], ["Rh", "3c", 0, 0.5, 0.5]], "relaxed_in": "r²SCAN+D4", "starting_structure": "a measured one from the Crystallography Open Database", "before_relaxation": {"space_group": "Pm-3m", "cell": {"a": 3.822}, "sites": [["Ti", "1a", 0, 0, 0], ["Rh", "3c", 0, 0.5, 0.5]]}}, "values": {"volume_Å3_per_atom": 13.82, "density_g_per_cm3": 10.71, "formation_energy_eV_per_atom": -0.666, "band_gap_eV": 0.0, "magnetic_order": "none"}, "measured": ["Measured at an unlisted temperature: a = 3.822 Å (Transactions of the American Institute of Mining, Metallurgical and Petroleum Engineers 215, 976, 1959; COD 1537861). The relaxed volume is 0.9% smaller."], "notes_on_the_results": {"notes": ["Relaxed TiRh₃: space group Pm-3m, 4 atoms in the primitive cell, 13.82 Å³ per atom, 10.71 g/cm³", "Neighbours: Ti has 12 Rh at 2.69 Å [cuboctahedron]. Rh has 4 Ti at 2.69 Å and 8 Rh at 2.69 Å [cuboctahedron]. The shortest Ti–Ti distance is 3.81 Å.", "Formation energy: −0.666 eV per atom, from ω-Ti (space group P6/mmm; r²SCAN+D4 puts this form 18 meV per atom lower than hcp Ti) and fcc Rh (space group Fm-3m).", "Magnetism: no moments. No lower state came from starting with parallel or opposed spins.", "Band gap (r²SCAN+D4): none, so it is a metal. The density of states at the Fermi level, averaged over about 0.1 eV, is 0.81 per eV per atom."]}, "run_times": {"this_calculation": ["r²SCAN+D4 single point, 12 runs: from 3 s (4 atoms, 9×9×9 k-mesh, light settings) to 34 s (8 atoms, 432 k-points, spin-polarised, light settings) on 4 vCPUs (Intel Xeon), summing to 2.3 min.", "r²SCAN+D4 relaxation, 2 runs (4 atoms): 5 s (686 k-points, 5 steps) and 10 s (4,000 k-points, 4 steps) on 4 vCPUs (Intel Xeon).", "r²SCAN+D4 single point with band energies (4 atoms, 864 k-points, bands at 140 k-points): 7 s on 4 vCPUs (Intel Xeon).", "Together these used 11 vCPU-minutes."]}}